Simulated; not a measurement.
{"formula": "Ba2AgTaO6", "space_group": "Fm-3m", "property": "band gap", "method": {"name": "HSE06, without phonons or spin–orbit coupling, but for the values that name the coupling", "program": "dft", "known_error": "We have no test on such magnets, and in our tests on 44 magnetic insulators of 3d metals HSE06 missed the measured gap by 0.7 eV on average."}, "notes": ["Whether the gap is direct is judged in the zone of the magnetic cell, which is twice as large as the crystal's primitive cell and folds its bands.", "That is with the moments along c, and is only an estimate, since a magnet's band edges may be other states in the two methods.", "The remaining notes are on the crystal's structure and ground state.", "r²SCAN can choose the wrong magnetic order, or give one to a crystal that really has none."], "structure": {"cell": {"a": 8.287}, "sites": [["Ag", "4a", 0, 0, 0], ["Ba", "8c", 0.25, 0.25, 0.25], ["Ta", "4b", 0.5, 0.5, 0.5], ["O", "24e", 0.2615, 0, 0]], "relaxed_in": "r²SCAN", "starting_structure": "a calculated one from the Alexandria database"}, "values": {"band_gap_eV": 1.69, "gap_type": "indirect", "least_direct_gap_eV": 1.77, "band_gap_with_spin_orbit_eV": 1.66, "sizes_of_the_largest_moments_within_atomic_spheres_μB": {"Ag": 0.81, "O": 0.14}}, "ground_state": {"method": "r²SCAN", "program": "dft", "energy_above_hull_meV_per_atom": 59, "band_gap_eV": 0.63, "band_gap_with_spin_orbit_eV": 0.6, "magnetic_order": "antiferromagnetic"}, "notes_on_the_results": {"notes": ["The gap with spin–orbit coupling is HSE06's, less the 0.03 eV that the coupling takes from the gap in r²SCAN on this structure."]}, "run_times": {"this_property": ["HSE06 single point with band energies (20 atoms, 36 k-points, bands at 7 k-points, spin-polarised): 75 s on 16 vCPUs (AMD EPYC)."]}}